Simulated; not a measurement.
{"formula": "Cu1.083Ag1.917PSe4", "space_group": "Pmn2_1", "property": "random alloy", "of": {"alloy": "(Cu1-xAgx)3PSe4", "x": 0.639}, "method": {"name": "r²SCAN on a special quasirandom cell of 96 atoms, at 0 K and without the entropy of mixing; the gap is HSE06's without spin–orbit coupling, self-consistent on one k-point, plus what a dense mesh adds in the end members, and with degenerate band edges averaged", "program": "The DFT code, and icet 4.0 for the arrangement", "known_error": "In our tests on 80 compounds of Cu or Ag, HSE06 missed the measured gap by 0.35 eV on average, and was usually too narrow."}, "notes": ["A point with no name holds a band edge of an end member, and in the alloy may lie on a valley's slope.", "The distances are means over each shared site's 4 nearest atoms.", "Cu is spread evenly over 2 kinds of site, though real atoms may prefer one.", "The formation energy is relative to fcc Cu, fcc Ag, black P (measured enthalpies usually start from red P or else from white P, which lies higher) and trigonal Se.", "Coordinates of k are in the reciprocal axes of the conventional cell."], "values": {"band_gap_eV": 1.32, "band_gap_with_spin_orbit_eV": 1.31, "gap_type": "direct", "valence_top_at": "Γ", "conduction_bottom_at": "Γ", "gaps_to_the_conduction_edge_at_other_points_eV": {"near k = (0, 0, 0.37)": 1.65}, "bowing_at_this_x_eV": null, "end_members_gaps_in_this_structure_eV": {"Cu3PSe4": 1.07}, "mixing_energy_meV_per_atom": 11.2, "interaction_parameter_eV_per_shared_site": 0.13, "formation_energy_eV_per_atom": -0.166, "density_g_per_cm3": 5.64, "volume_Å3_per_atom": 22.93, "volume_above_vegards_law_percent": 0.2, "mean_nearest_neighbour_distances_Å": {"Cu–Se": 2.43, "Ag–Se": 2.67}}, "structure": {"cell": {"a": 7.912, "b": 7, "c": 6.624}, "sites": [[{"Cu": 0.361, "Ag": 0.639}, "2a", 0, 0.1529, 0], [{"Cu": 0.361, "Ag": 0.639}, "4b", 0.2307, 0.3027, 0.4461], ["P", "2a", 0, 0.814, 0.4673], ["Se", "2a", 0, 0.1059, 0.6029], ["Se", "2a", 0, 0.8097, 0.1293], ["Se", "4b", 0.2302, 0.6541, 0.5734]], "relaxed_in": "r²SCAN", "starting_structure": "one between the relaxed Cu3PSe4 and Ag3PSe4, both begun in the structure of Cu3PSe4, which is a measured one from the Crystallography Open Database"}, "ground_state": {"method": "r²SCAN", "program": "dft", "energy_above_hull_meV_per_atom": 16}, "notes_on_the_results": {"notes": ["The bowing has no value, since the end members' structures differ too much. Taken as they stand, the gaps would give 0.23 eV.", "That figure is of the gap at Γ, which is 1.07 eV in Cu3PSe4 and 1.54 in Ag3PSe4.", "In the form that it relaxes to, Ag3PSe4 has a gap of 1.41 eV.", "Ag3PSe4 keeps this space group, but differs much from Cu3PSe4 in its atoms' places or its cell's shape, and the mixing energy and Vegard's law are taken from that form.", "Among measured and predicted phases the hull is of Ag2PSe3 (P2_12_12_1), CuSe (P-3m1) and Cu3PSe4 (Pmn2_1), and lies 5 meV per atom below those end members.", "The structure is the supercell's average, in Cu3PSe4's symmetry, and the atoms lie up to 0.58 Å from its sites. A learned potential took the relaxation's first steps, and DFT finished it."]}, "run_times": {"this_property": ["r²SCAN single point, 5 runs (16 atoms): from 9 s (36 k-points, light settings) to 77 s (120 k-points) on 4 vCPUs (AMD EPYC), summing to 3.2 min.", "r²SCAN relaxation (16 atoms, 72 k-points, 5 steps): 11 s on 16 vCPUs (AMD EPYC).", "r²SCAN single point with band energies (16 atoms, 72 k-points, bands at 95 k-points): 16 s on 16 vCPUs (AMD EPYC).", "r²SCAN single point with band energies (16 atoms, 72 k-points, bands at 4 k-points): 16 s on 4 vCPUs (AMD EPYC).", "The learned potential PET-MAD, first guess at the structure, which DFT may not use (16 atoms): 76 s on 4 vCPUs (AMD EPYC).", "r²SCAN single point, 7 runs (16 atoms): from 31 s (48 k-points) to 47 s (128 k-points) on 4 vCPUs (AMD EPYC), summing to 4.6 min.", "r²SCAN relaxation, 3 runs: from 19 s (16 atoms, 54 k-points, 6 steps) to 4.0 min (96 atoms, 2×2×2 k-mesh, 6 steps) on 16 vCPUs (AMD EPYC), summing to 4.8 min.", "r²SCAN single point with band energies, 2 runs: 30 s (16 atoms, 72 k-points, bands at 94 k-points) and 38 s (96 atoms, 1 k-point, bands at 3 k-points) on 16 vCPUs (AMD EPYC).", "r²SCAN single point with band energies, 3 runs (16 atoms): from 13 s (6 k-points, bands at 3 k-points) to 36 s (72 k-points, bands at 11 k-points) on 4 vCPUs (AMD EPYC), summing to 63 s.", "The learned potential PET-MAD, relaxations of the shaken end members, with the choice of their supercell (96 atoms): 75 s on 4 vCPUs (AMD EPYC).", "HSE06 single point with band energies, 4 runs (16 atoms, bands at 3 k-points): from 35 s (6 k-points) to 57 s (54 k-points) on 16 vCPUs (AMD EPYC), summing to 3.2 min.", "icet and the learned potential PET-MAD, search for a special quasirandom structure, and its relaxation to start DFT from (96 atoms): 96 s on 4 vCPUs (AMD EPYC).", "r²SCAN+SOC single point with band energies, 2 runs (16 atoms, 6 k-points, bands at 3 k-points): 42 to 47 s each on 4 vCPUs (AMD EPYC).", "HSE06 single point with unfolded bands (96 atoms, 1 k-point, bands at 3 k-points): 42 min on 32 vCPUs (AMD EPYC).", "Together these used 26 vCPU-hours.", "Its runs, timed or not, include those on its pure end members."]}}